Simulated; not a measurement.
{"step": "chd* → cyclo[CH2CHCHCHCHCH]* + H*", "covered_by": "acac*, 4 in the cell, or 2.5 a nm²", "abbreviations": {"acac": "acetylacetonate, C5H7O2", "chd": "1,3-cyclohexadiene, C6H8"}, "face": "Ru(0001)", "about": "Part of a network of reactions for the thermal atomic layer deposition of Ru on itself. The slab was cut from the crystal at rev-vdW-DF2's lattice (a = 2.711, c = 4.276 Å), and is 6.4 Å thick, with its lowest 50% of atoms held. In rev-vdW-DF2's tests of this slab with Cl, CO and an adatom, a finer k-mesh than the energies' moved an energy of adsorption by up to 0.01 eV (0.5%), a wider cell (where the site was the same) by 0.01 eV (0.6%), and more held layers by 0.07 eV (3.3%), where the percentages are of those energies' mean size.", "method": "Plane-wave PAW DFT in our DFT code. rev-vdW-DF2 made the structures and vibrations, from starts that learned potentials proposed, and r²SCAN+rVV10, optB88-vdW and RPBE are single points on those structures. optB88-vdW is close kin to rev-vdW-DF2, so their agreement shows little. RPBE has no dispersion, so it binds large fragments too weakly, to the slab and to each other. A star marks what is adsorbed. Energies are electronic, with no zero-point energy unless they say so. PET-MAD ran with D3 dispersion. The slab is Ru100, with its lowest 50 atoms held, in a cell of 1.59 nm² by 25 Å, with a dipole correction. Its k-mesh is 2×2 shifted for structures and 3×3 shifted for energies, which are extrapolated from a Gaussian smearing of 0.2 eV. Each energy had a search for lower electronic states. rev-vdW-DF2's also tested for a magnet, and the other methods have spin only where it found one. In a bond or a structure the slab's atoms are marked (s) and the layer's (l), and z is from the slab's highest atom under the layer alone. Atoms count as bonded within 1.22 times the sum of their covalent radii plus 0.1 Å, and hollows of different stacking aren't told apart. Wavenumbers are with the slab held still, so by the reduced mass the stretch of a bond to one of its atoms is too low, by up to about half where that atom is much the lighter. The layer is held still too, so the stretch of a heavy atom's bond to one of its light atoms can be several times too low. The layer's copies are spectators, and whatever the equation names is added to them. Every structure has that same count, which stay whole on the slab but are arranged anew, and its energy is taken against the layer alone, as its own search arranged it, which needn't be the lowest way. What is added can squeeze the spectators into the rest of a small cell, which can cost more than on a wide face at this coverage. Only a metal atom that is added, bare or in a complex, may bond to spectators, and not if one of its ligands is their like. Any other bond to one counts as another species, and so as another step. Whether such a layer would form, or last at a process's temperature, isn't tested here. Each reactant and product is at its lowest found, in a cell of its own with the whole layer.", "the_layer_alone_in_rev-vdW-DF2": {"copies_by_their_bonds": {"C to 1 Ru (×2); O to 1 Ru (×2)": 2, "C to 1 Ru (×3); O to 1 Ru; O to 2 Ru": 1, "C to 1 Ru; H to 1 Ru (×2); O to 1 Ru (×2)": 1}}, "search": "The learned potential PET-MAD began 18 scans and 40 guesses with the bonds half made, tried tops in 64 further arrangements of the spectators, and refined the lowest. DFT tried 2 of its lowest paths, and a lower one may exist. Moves between sites, of the spectators too, are taken to be faster than the step.", "known_errors": ["Against 15 barriers of small molecules on Ru, Rh, Ir and NiAl, derived from measurements (three are those of functionals that match molecular beams, one of them RPBE), the mean absolute error was 0.41 eV (46% of the mean size) in rev-vdW-DF2, 0.50 (55%) in r²SCAN+rVV10, 0.35 (39%) in optB88-vdW and 0.16 (18%) in RPBE. On average rev-vdW-DF2 put the 7 from the gas 0.56 eV (77%) too low, the 5 splittings on the surface 0.29 eV (31%) too low and the 3 recombinations 0.28 eV (22%) too high. In rev-vdW-DF2, 29 differences between them of over 0.2 eV (0.87 on average) were 58% off, and 86% had the right sign. So rev-vdW-DF2 missed our pass mark (0.2 eV and 25%, with differences under 50% off and 85% right in sign). RPBE met it. Trends between faces are barely tested. No measured case had a halogen, a precursor or a large ligand, or was on Mo or a silicide.", "That check is of clean faces. Among spectators only two values were checked, water's binding among O on Ru and CO's barrier to burning among O on Rh (with 0.44 of a layer, against the measured 0.5), and the mean absolute error was 0.18 eV (20% of the mean size) in rev-vdW-DF2, 0.33 (37%) in r²SCAN+rVV10, 0.18 (21%) in optB88-vdW and 0.27 (30%) in RPBE. These are too few for a pass.", "A lower arrangement may exist. A fragment that is no step's reactant has seldom had such a start.", "Of 161 random states and tops on covered faces, a search twice as long from another seed found one lower by over 0.1 eV for 29 (18%), by 1.12 eV at most, and only a higher one for 25. It found one for 1 of the 2 that had none.", "In 14 random cases with no spin in the narrower cells, VASP's r²SCAN+rVV10 gave the saddles' heights over their two ends within 0.008 eV of this program's on average (1.0% of their mean size), and 0.04 eV at worst."], "outcome": "The top is a saddle that was converged on DFT's forces, with a negative curvature along its mode. DFT relaxations from its two sides gave the structures before and after it. Those could stop at 0.05 eV/Å, so either may be a shelf and no true minimum.", "top_above_the_reactants_eV": {"covered": {"rev-vdW-DF2": 0.01, "r²SCAN+rVV10": 0.01, "optB88-vdW": 0.02, "RPBE": 0.03, "range": "0.02 eV, of values near zero (0.01 eV without RPBE)"}, "clean": {"rev-vdW-DF2": 0.02, "r²SCAN+rVV10": 0.02, "optB88-vdW": 0.09, "RPBE": 0.1}}, "top_above_the_free_molecule_eV": {"covered": {"rev-vdW-DF2": -1.36, "r²SCAN+rVV10": -1.55, "optB88-vdW": -1.38, "RPBE": 0.68, "range": "2.23 eV, 179% of their mean size (0.19 eV without RPBE)", "signs": "differ, but only by RPBE's"}, "clean": {"rev-vdW-DF2": -2.46, "r²SCAN+rVV10": -2.87, "optB88-vdW": -2.2, "RPBE": -0.62}}, "rise_of_the_top_from_the_clean_face_eV": {"rev-vdW-DF2": 1.1, "r²SCAN+rVV10": 1.33, "optB88-vdW": 0.82, "RPBE": 1.29, "range": "0.51 eV, 45% of their mean size (0.51 eV without RPBE)", "signs": "agree"}, "rates": {"about": "By transition-state theory, at kT/h over the highest in free energy of the top and the two sides, with no tunnelling, diffusion or count of equivalent paths. Where two fragments meet, a constant is per site, and is to be multiplied by both coverages. The adsorbate's atoms vibrate harmonically on a rigid slab, with imaginary modes and those under 50 cm⁻¹ raised to that, which understates the entropy of what is loosely bound. They leave out the layer's own vibrations and the entropy of its arrangements. The products apart have no energy here, so no rise to them is counted.", "°C": [200, 300, 400], "forward": "In every method its free energy only falls, so it's at the theory's ceiling of kT/h, about 1e13 per s.", "from_the_gas": {"about": "Of an ideal gas that is trapped at every collision, and then either leaves or takes this step, on 15 sites a nm². It assumes a free way to where the path begins, which may be a ready hole in the layer, so the real chance may be orders of magnitude lower.", "collisions_per_site_and_s_at_10_Pa": [9000.0, 8200.0, 7600.0], "log10_chance_per_collision_if_the_way_in_is_free": {"rev-vdW-DF2": [0.0, 0.0, 0.0], "r²SCAN+rVV10": [0.0, 0.0, 0.0], "optB88-vdW": [0.0, 0.0, 0.0], "RPBE": [-12.2, -10.9, -10.0], "range": [12.2, 10.9, 10.0], "range_without_RPBE": [0.0, 0.0, 0.0]}}}, "in_rev-vdW-DF2": {"apart": {"chd*": "C to 1 Ru (×5); H to 1 Ru", "H*": "H to 3 Ru"}, "along_the_path": {"before": {"eV_against_the_top_on_the_structures_mesh": -0.01, "parting_C10–H11_Å": 1.25, "bonded": "C to 1 Ru (×5); H to 1 Ru"}, "top": {"eV_against_the_top_on_the_structures_mesh": 0.0, "parting_C10–H11_Å": 1.38, "bonded": "C to 1 Ru (×5); H to 1 Ru"}, "after": {"eV_against_the_top_on_the_structures_mesh": -0.43, "parting_C10–H11_Å": 2.24, "bonded": "C to 1 Ru (×4); C to 2 Ru; H to 3 Ru"}}, "at_the_top": {"bonds_to_the_slab_Å": {"C1–Ru(s)": [2.14], "C3–Ru(s)": [2.47], "C5–Ru(s)": [2.17], "C10–Ru(s)": [2.32], "H11–Ru(s)": [1.73], "C13–Ru(s)": [2.33]}, "own_bonds_Å": {"C1–C3": 1.44, "C3–C5": 1.44, "C5–C7": 1.52, "C7–C10": 1.52, "C10–H11": 1.38, "C1–C13": 1.46, "C10–C13": 1.46}, "bader_charge_e": -0.33, "bader_charges_e": {"C1": -0.12, "C3": -0.14, "C5": -0.13, "C7": 0.06, "C10": -0.08, "C13": -0.13}, "work_function_eV": {"the_layer_alone": 3.63, "with_it": 3.36}, "wavenumbers_cm-1": "483i 123 136 147 236 276 306 420 507 525 536 616 665 778 802 831 837 899 905 924 959 997 1040 1095 1110 1132 1173 1241 1269 1321 1349 1363 1375 1415 1680 2835 2900 2914 3015 3029 3043 3123", "to_the_nearest_spectators_Å": ["H6–H(l) 2.05", "H12–H(l) 2.15", "H6–O(l) 2.30"], "structure_Å": "C1 0.00 0.00 1.97; H2 -0.10 1.01 2.35; C3 1.30 -0.63 1.90; H4 2.18 0.03 2.06; C5 1.45 -2.05 2.11; H6 2.44 -2.34 2.47; C7 0.31 -2.74 2.82; H8 0.40 -3.84 2.74; H9 0.35 -2.49 3.91; C10 -1.05 -2.28 2.30; H11 -1.23 -3.22 1.32; H12 -1.91 -2.64 2.88; C13 -1.17 -0.86 1.98; H14 -2.12 -0.39 2.25; Ru(s) 0.08 0.24 -0.15; Ru(s) 1.44 -2.12 -0.06; Ru(s) -1.30 -2.09 0.01; H(l) 2.83 -4.34 2.28; H(l) -2.76 -4.52 2.27; O(l) 4.69 -2.00 2.07"}}, "notes": ["Some of the clean face's values are from a cell of another width.", "In RPBE the reactant lies above the free molecule at this structure, so barriers and rates from that state mean little there."], "doubts": ["The barrier to getting through the layer from the gas has no estimate here, and may be what limits this step."], "run_times": ["a search for a fragment's layers with the learned potential PET-MAD (226 atoms): 8,138 s on 16 vCPUs (AMD EPYC).", "anneals by molecular dynamics, and relaxations with a learned potential, and not DFT (156 atoms): 108 s on one shared H100.", "relaxations with a learned potential, and not DFT (156 atoms): 3 s on one shared H100.", "rev-vdW-DF2 relaxation of a slab in our DFT code, 4 runs (156 atoms): 301 to 1,219 s each on 16 vCPUs (AMD EPYC).", "a run of our DFT code that needed more memory (156 atoms): 382 s on 16 vCPUs (AMD EPYC).", "rev-vdW-DF2 single point on a slab in our DFT code, with a search for lower electronic states (156 atoms): 546 s on 32 vCPUs (AMD EPYC).", "a search for a fragment's poses with the learned potential PET-MAD (114 atoms): 1,292 s on 16 vCPUs (Intel Xeon).", "a search for a step's saddles with the learned potential PET-MAD, 2 runs (114 to 170 atoms): 1,261 to 1,685 s each on 16 vCPUs (AMD EPYC).", "a search for a fragment's poses among spectators with the learned potential PET-MAD (170 atoms): 1,079 s on 16 vCPUs (Intel Xeon).", "rev-vdW-DF2 search for a saddle and its ends in our DFT code, with the learned potential PET-MAD choosing the steps (170 atoms): 1,779 s on 16 vCPUs (AMD EPYC).", "rev-vdW-DF2 single point on a slab in our DFT code, with a search for lower electronic states, 3 runs (156 to 170 atoms): 96 to 1,252 s each on 16 vCPUs (AMD EPYC, Intel Xeon).", "r²SCAN+rVV10 single point on a slab in our DFT code, with a search for lower electronic states, 2 runs (156 to 170 atoms): 572 to 575 s each on 16 vCPUs (AMD EPYC).", "optB88-vdW single point on a slab in our DFT code, with a search for lower electronic states, 2 runs (156 to 170 atoms): 174 to 222 s each on 16 vCPUs (AMD EPYC, Intel Xeon).", "RPBE single point on a slab in our DFT code, with a search for lower electronic states, 2 runs (156 to 170 atoms): 132 to 143 s each on 16 vCPUs (AMD EPYC, Intel Xeon).", "rev-vdW-DF2 force constants of an adsorbate by finite differences in our DFT code, 3 runs (170 atoms): 1,015 to 2,470 s each on 16 vCPUs (AMD EPYC, Intel Xeon)."]}